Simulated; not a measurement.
{"formula": "Mg2PtGa6", "space_group": "C2/m", "property": "electric field gradients and quadrupole couplings", "method": {"name": "r²SCAN", "program": "dft", "known_error": "These runs use's own PAW data, which differ from the ground state's."}, "notes": ["The gradients are for atoms at rest. Vzz is the tensor's principal value of largest size. A coupling is the size of eQVzz/h, for the isotope's tabulated quadrupole moment Q (Stone, IAEA, INDC(NDS)-0833, 2021). A site's number counts its element's sites in the structure's order.", "Spin–orbit coupling is left out, which can move the gradients at and beside Pt. In our tests it moved some heavy elements' by next to nothing, and Bi's in Bi₂Se₃ by over half.", "We haven't compared a gradient at Pt with measurement, so the known error doesn't cover it."], "caution": "Some of these results are doubtful; see the notes after them.", "structure": {"cell": {"a": 9.367, "b": 5.373, "c": 6.249, "beta": 90.41}, "sites": [["Mg", "4i", 0.3342, 0, 0.0872], ["Pt", "2a", 0, 0, 0], ["Ga", "4i", 0.1704, 0, 0.6726], ["Ga", "8j", 0.0864, 0.257, 0.3299]], "relaxed_in": "r²SCAN", "starting_structure": "a calculated one from the Alexandria database"}, "values": {"sites": {"Mg": {"Vzz_1e21_V_per_m2": 0.98, "asymmetry": 0.05, "isotope": "25Mg", "quadrupole_coupling_size_MHz": 4.7, "highest_NQR_line_MHz": 1.41}, "Pt": {"Vzz_1e21_V_per_m2": -8.35, "asymmetry": 0.04, "Vzz_axis": "along c"}, "Ga1": {"Vzz_1e21_V_per_m2": -3.36, "asymmetry": 0.27, "isotope": "69Ga", "quadrupole_coupling_size_MHz": 13.9, "highest_NQR_line_MHz": 7.03}, "Ga2": {"Vzz_1e21_V_per_m2": -3.24, "asymmetry": 0.44, "isotope": "69Ga", "quadrupole_coupling_size_MHz": 13.4, "highest_NQR_line_MHz": 6.91}}}, "ground_state": {"method": "r²SCAN", "program": "dft", "energy_above_hull_meV_per_atom": 85, "magnetic_order": "none"}, "notes_on_the_results": {"notes": ["By Löwdin's projections in the DFT code, Pt's d orbitals hold 9.08 electrons, and dxy + dx²−y² − (dxz + dyz)/2 − dz² is +0.15, with z along the axis of Vzz. These counts move charge from anions to cations, so they compare only between sites with like neighbours, and to about 0.03 electron. A positive imbalance makes Vzz more positive, but uneven p orbitals, which aren't counted, often outweigh it.", "The gradient at Pt is what is left of large parts that cancel.", "At Mg, Ga1 and Ga2, a coarser mesh of k-points may change the gradient by up to a quarter, or by 0.04 × 10²¹ V/m² where it is small.", "The remaining notes are on the crystal's structure and ground state.", "The crystal's structure is within 0.1 Å of space group P-3m1."]}, "run_times": {"this_property": ["r²SCAN single point with electric field gradients (9 atoms, 2,430 k-points): 58 s on 16 vCPUs (Intel Xeon).", "r²SCAN single point with electric field gradients on a coarser k-mesh as a check (9 atoms, 1,152 k-points): 39 s on 4 vCPUs (Intel Xeon).", "r²SCAN single point (9 atoms, 576 k-points): 7 s on 16 vCPUs (AMD EPYC).", "Together these used 20 vCPU-minutes."]}}